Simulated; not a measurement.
{"formula": "MnNi2Pt", "space_group": "I-4m2", "property": "plasma frequency and Fermi velocity", "method": {"name": "r²SCAN", "program": "The DFT code and BoltzTraP2 26.3.1", "known_error": "In our tests on 28 metals, its plasma frequencies missed the measured ones by 13% in the median and were mostly too high, most of all in the magnets Fe and FeSn, at 1.7 and 2.6 times the measured."}, "notes": ["BoltzTraP2 interpolated the bands from 1240 irreducible k-points. The sums over the Fermi surface are at 300 K, without spin–orbit coupling. The plasma frequency is Drude's, unscreened. All electrons are taken to have one mean free path λ, which isn't calculated. Correlations that make electrons heavier are left out.", "These are the figures of the magnetic order that is given, and can change much with that order.", "The remaining notes are on the crystal's structure and ground state.", "r²SCAN can give a metal moments that are too large, or that the real one lacks, and can choose the wrong order."], "values": {"plasma_frequency_eV": 4.24, "rms_fermi_velocity_1e5_m_per_s": 2.73, "resistivity_times_mean_free_path_1e-16_ohm_m2": 8.9, "lowest_plasma_frequency_eV": 3.45, "highest_plasma_frequency_eV": 4.59, "resistivity_times_mean_free_path_along_best_axis_1e-16_ohm_m2": 7.72, "resistivity_times_mean_free_path_along_worst_axis_1e-16_ohm_m2": 12.8}, "structure": {"cell": {"a": 3.678, "c": 7.413}, "sites": [["Mn", "2a", 0, 0, 0], ["Ni", "2b", 0, 0, 0.5], ["Ni", "2c", 0, 0.5, 0.25], ["Pt", "2d", 0, 0.5, 0.75]], "relaxed_in": "r²SCAN", "starting_structure": "a calculated one from the Alexandria database"}, "ground_state": {"method": "r²SCAN", "program": "dft", "energy_above_hull_meV_per_atom": 84, "magnetic_order": "antiferromagnetic"}, "notes_on_the_results": {"notes": ["The plasma frequency is 4.59 eV in the ab plane and 3.45 along c, with a root mean square of 4.24. On their own k-mesh, these sums have 1.16 states per eV and atom at the Fermi level.", "The resistivity times λ is 7.72 × 10⁻¹⁶ Ω m² in the ab plane and 12.8 along c, with a harmonic mean of 8.90.", "The remaining notes are on the crystal's structure and ground state.", "Another structure of this formula, one from OQMD in space group P4/mmm, lies 62 meV per atom below the crystal."]}, "run_times": {"this_property": ["r²SCAN single point with band energies, 9 runs (8 atoms, 968 k-points, spin-polarised): from 18 s (bands at 195 k-points) to 69 s (bands at 413 k-points) on 16 vCPUs, summing to 5.4 min.", "BoltzTraP2, band interpolation and Boltzmann transport, 4 runs (8 atoms, 18 bands): from 7 s (90 irreducible k-points) to 18 s (1,240 irreducible k-points) on 4 vCPUs (Intel Xeon), summing to 51 s.", "Together these used 89 vCPU-minutes."]}}